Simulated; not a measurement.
{"formula": "Ca2ThSi8O20", "space_group": "I422", "property": "piezoelectric response", "method": {"name": "r²SCAN, from the Berry phases and stresses of strained cells, the Born charges and the vibrations at Γ, at 0 K", "program": "dft", "known_error": "In our tests of r²SCAN on three crystals like wurtzite, d₃₃ was 2 to 20% from the measured one, and a soft crystal's coefficients, or those whose electrons' and atoms' parts largely cancel, can be much further off."}, "notes": ["The coefficients are the independent ones of one domain, in Voigt's notation, with x along a and y in the plane of a and b. e is for a held strain, and d for a free crystal. Both change sign in the inverted crystal.", "The values leave out spin–orbit coupling.", "The remaining notes are on the crystal's structure and ground state.", "The gap in r²SCAN is typically 20 to 30% too narrow, by our tests."], "structure": {"cell": {"a": 7.478, "c": 15.041}, "sites": [["Ca", "4c", 0, 0.5, 0], ["Th", "2a", 0, 0, 0], ["Si", "16k", 0.1674, 0.2479, 0.6474], ["O", "8j", 0.2037, 0.7037, 0.25], ["O", "16k", 0.0485, 0.2463, 0.3733], ["O", "16k", 0.106, 0.2569, 0.9193]], "relaxed_in": "r²SCAN", "starting_structure": "a measured one from the Crystallography Open Database"}, "values": {"largest_longitudinal_e_C_per_m2": 0.0, "largest_longitudinal_d_pC_per_N": 0.0, "largest_shear_d_pC_per_N": 2.0, "size_of_hydrostatic_d_pC_per_N": 0.0, "largest_longitudinal_g_mV_m_per_N": 0.0, "largest_thickness_coupling_k2_percent": 0.0, "largest_shear_thickness_coupling_k2_percent": 0.1, "largest_clamped_film_e31f_C_per_m2": 0.11, "largest_harvesting_figure_GPa": 0.18, "e_C_per_m2": {"e14": 0.11}, "d_pC_per_N": {"d14": 2.0}, "elastic_constants_GPa": {"C11": 210, "C12": 83.6, "C13": 90.2, "C33": 199, "C44": 53.2, "C66": 41.6}}, "ground_state": {"method": "r²SCAN", "program": "dft", "energy_above_hull_meV_per_atom": 0, "magnetic_order": "none"}, "notes_on_the_results": {"notes": ["Its symmetry allows a shear response alone, and no longitudinal one. Of e₁₄, +0.02 comes from the electrons with the atoms held, and +0.09 from the atoms' shifts, to which the vibration at 994 cm⁻¹ (63% O and 37% Si, by kinetic energy) gives +0.11.", "A plate's most nearly longitudinal thickness vibration has a coupling k² of under 0.1%, however the plate is cut. A shear thickness vibration's k² is up to 0.1%, with the normal along (x, y, z) = (0.72, 0.00, 0.70). Its motion is along (x, y, z) = (0.00, 1.00, 0.00), with an e of 0.05 C/m² in size and a stiffness at zero field of 47.3 GPa. The static permittivity along that normal is 6.6.", "In a film that its substrate holds in the plane, the transverse coefficient e₃₁,f, which is the charge on its faces for a stretch in the plane, is up to 0.11 C/m² in size, with the film's normal along (x, y, z) = (0.37, 0.92, 0.09). With that normal, e₃₁,f is +0.11 C/m² for a stretch along (x, y, z) = (−0.68, 0.20, 0.70), against −0.10 for one across that. Of the +0.11, +0.02 comes from the electrons with the atoms held, and +0.09 from the atoms' shifts, to which the vibration at 994 cm⁻¹ (63% O and 37% Si, by kinetic energy) gives +0.11. The harvesting figure e₃₁,f²/ε is up to 0.18 GPa, with the normal along (x, y, z) = (0.37, 0.92, 0.10), where the film's relative permittivity is 7.1.", "The largest shear coefficient of any cut is 2.0 pC/N in size, with the field along any direction normal to c, and the shear in the plane normal to the field. The crystal isn't polar, so an equal pressure on all sides gives no polarisation."]}, "run_times": {"this_property": ["r²SCAN DFPT Γ-point phonons, permittivity and Born charges with their ground state (31 atoms, 3×3×3 k-mesh, further k-points of its own for the field's response): 73 s on 16 vCPUs (AMD EPYC).", "r²SCAN single point with Berry-phase polarisation, 3 runs (31 atoms, 4×4×4 k-mesh): 31 to 38 s each on 4 vCPUs (AMD EPYC), summing to 1.8 min.", "r²SCAN single point with Berry-phase polarisation, 2 runs (31 atoms, 4×4×4 k-mesh): 10 to 16 s each on 16 vCPUs (AMD EPYC).", "Together these used 34 vCPU-minutes."]}}